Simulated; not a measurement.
{"formula": "K5NaO2Se", "space_group": "P4/mmm", "property": "band gap", "method": {"name": "HSE06, without phonons or spin–orbit coupling, but for the values that name the coupling", "program": "dft", "known_error": "In our tests on 150 semiconductors to which it gave 1 to 4 eV, HSE06 missed the measured gap by 0.3 eV on average, and was up to about 1 eV too narrow in ionic ones."}, "values": {"band_gap_eV": 1.98, "gap_type": "indirect, but nearly direct", "valence_top_at": "Z", "conduction_bottom_at": "Γ", "least_direct_gap_eV": 1.99, "least_direct_gap_at": "Γ", "band_gap_with_spin_orbit_eV": 1.97}, "structure": {"cell": {"a": 5.143, "c": 9.866}, "sites": [["K", "1a", 0, 0, 0], ["K", "4i", 0, 0.5, 0.2253], ["Na", "1b", 0, 0, 0.5], ["O", "2g", 0, 0, 0.2807], ["Se", "1c", 0.5, 0.5, 0]], "relaxed_in": "r²SCAN+rVV10", "starting_structure": "a calculated one from the Alexandria database"}, "ground_state": {"method": "r²SCAN+rVV10", "program": "dft", "energy_above_hull_meV_per_atom": 50, "band_gap_eV": 1.04, "magnetic_order": "none"}, "notes_on_the_results": {"notes": ["The gap with spin–orbit coupling is HSE06's, less the 0.01 eV that the coupling takes from the gap in r²SCAN on this structure."]}, "run_times": {"this_property": ["HSE06 single point (9 atoms, 64 k-points): 23 s on 16 vCPUs (Intel Xeon).", "r²SCAN single point, 2 runs (9 atoms): 10 s (75 k-points) and 12 s (150 k-points) on 4 vCPUs (Intel Xeon).", "r²SCAN single point with band energies, 2 runs (9 atoms, 75 k-points): 7 s (bands at 13 k-points) and 13 s (bands at 44 k-points) on 4 vCPUs (Intel Xeon).", "r²SCAN+SOC single point with band energies (9 atoms, 75 k-points, with a search for the band edges over many further k-points): 11 s on 16 vCPUs (Intel Xeon).", "Together these used 12 vCPU-minutes.", "Of these, the runs added for a study of the band edges with spin–orbit coupling (methods run: r²SCAN, r²SCAN+SOC) used 5.7 vCPU-minutes.", "A calculation may also rest on runs that weren't added for it."]}}